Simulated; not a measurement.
{"material": "amorphous Si₆₂B₃₁La₇ oxynitride with 38% N", "family": "silicate glasses and oxynitrides", "design": {"base": "Si", "second": "La", "second_percent": 7, "third": "B", "third_percent": 31, "fourth": null, "fourth_percent": 0, "nitrogen": 38}, "nominal_atomic_percent": {"B": 12.3, "La": 2.78, "N": 22.93, "O": 37.41, "Si": 24.59}, "method": "The learned potential PET-MAD-S 1.6 cooled 6 melts of about 102 atoms (starting temperature 3900 to 4400 K) at 110 to 120 K/ps, with its pressure corrected to DFT's, to 45% of their starting temperature, and then to 300 K in a few ps. r²SCAN+rVV10 then relaxed each glass's atoms and volume at 0 K. Springs kept the hot anions from pairing. So fast a quench leaves more disorder than a real glass has, and the composition may really crystallise or unmix. VASP then calculated the cells in r²SCAN+rVV10 at one k-point, without spin. A cell counts as relaxed if no force is over 0.15 eV/Å. A learned potential proposes how the ions follow a strain or a field, and directions in which it slides are pinned. That can leave one cell's modulus a fifth too high. The moduli are Voigt's averages, an upper bound. Neighbours are counted within 1.32 times the cation's usual distance to its three nearest anions, and their means are over the cations. The mean bond length averages each kind of bond's median. The formation energy is from the elements' crystals and molecules, whose runs had their own cutoff and k-meshes, with no correction. ε∞ and the Born charges are plain r²SCAN's. The spectrum is VASP's r²SCAN+U, with a U of 3 eV on La's 4f shell, in Dudarev's form. It is of independent electrons on a 2×2×2 mesh, with the empty bands raised by HSE06's shift from r²SCAN+U's levels. Tauc's line is fitted where α is 30,000 to 200,000 per cm, and no gap is given where it ends well below the cells' lowest transitions. The index is at 633 nm, from ε∞ in a finite field, with that spectrum's dispersion.", "check_against_measurements": {"summary": "Against measurements on dense films and bulk glasses of oxides and oxynitrides, this method's mean error, and its root-mean-square error in a change, were: density 1% low and 5% (45 cases); Young's modulus 18% low and 21% (29 cases); index 1% high and 3% (34 cases); dielectric constant κ 3% low and 37% (76 cases); Tauc gap 13% low and 23% (31 cases, and 1 with no value). Over amorphous materials of all sorts, they were 1% high and 2% for 50 bond lengths, and 1% high and 13% for 53 coordination numbers. No formation energy or thermal conductivity was compared. Those cases had no U on La, so the Tauc gap and the index with it haven't been compared with measurements.", "properties": {"density": {"bar": "met", "least_change_taken_as_resolved": "12%"}, "Young's modulus": {"bar": "missed, with an error in a change of 21% (23% among films), against a bar of 11% and 64% for predicting no change", "least_change_taken_as_resolved": "26%"}, "refractive index": {"bar": "missed, with an error in a change of 4.1% among films, against a bar of 3.5% and 19% for predicting no change", "least_change_taken_as_resolved": "7%"}, "dielectric constant κ": {"bar": "missed, with an error in a change of 37% (45% among films), against a bar of 15% and 90% for predicting no change", "least_change_taken_as_resolved": "45%"}, "Tauc gap": {"bar": "missed, with an error in a change of 23%, against a bar of 9% and 39% for predicting no change", "least_change_taken_as_resolved": "26%"}, "mean bond length": {"bar": "missed, with an error in a change of 2.7% among films, against a bar of 2% and 22% for predicting no change", "least_change_taken_as_resolved": "4%"}, "mean coordination number": {"bar": "missed, with an error in a change of 13% (15% among films), against a bar of 10% and 69% for predicting no change", "least_change_taken_as_resolved": "17%"}}}, "caution": "Some of these results are doubtful; see the notes after them.", "density_g_per_cm3": {"mean": 2.82, "standard_error": 0.062, "cells": 6}, "youngs_modulus_gpa": {"mean": 105.721, "standard_error": 4.554, "cells": 6}, "refractive_index": {"mean": 1.731, "standard_error": 0.017, "cells": 4}, "static_dielectric_constant": {"mean": 6.6, "standard_error": 0.291, "cells": 4}, "tauc_gap_ev": {"mean": 4.879, "standard_error": 0.081, "cells": 4}, "mean_coordination": {"mean": 3.822, "standard_error": 0.03, "cells": 6}, "mean_bond_length_angstrom": {"mean": 1.711, "standard_error": 0.013, "cells": 6}, "formation_energy_ev_per_atom": {"mean": -2.132, "standard_error": 0.004, "cells": 6}, "reuss_lower_bound_on_youngs_modulus_gpa": 97.442, "neighbours": {"B": {"N": {"number": 1.747, "median_distance_angstrom": 1.453}, "O": {"number": 1.213, "median_distance_angstrom": 1.374}}, "La": {"N": {"number": 2.353, "median_distance_angstrom": 2.559}, "O": {"number": 3.706, "median_distance_angstrom": 2.562}}, "N": {"B": {"number": 0.936, "median_distance_angstrom": 1.453}, "La": {"number": 0.286, "median_distance_angstrom": 2.559}, "Si": {"number": 1.807, "median_distance_angstrom": 1.725}}, "O": {"B": {"number": 0.399, "median_distance_angstrom": 1.374}, "La": {"number": 0.276, "median_distance_angstrom": 2.562}, "Si": {"number": 1.522, "median_distance_angstrom": 1.633}}, "Si": {"N": {"number": 1.687, "median_distance_angstrom": 1.725}, "O": {"number": 2.313, "median_distance_angstrom": 1.633}}}, "spectrum": {"note": "Near and below the gap it includes the defect states that so fast a quench leaves.", "photon_energy_ev": [3.9, 4.4, 4.9, 5.4, 5.9, 6.4, 6.9, 7.4, 7.9], "epsilon_2": [0.003, 0.022, 0.042, 0.147, 0.313, 0.609, 0.947, 1.213, 1.601]}, "notes_on_the_results": {"known_limit": "Over the 6 cells of amorphous Si₆₂B₃₁La₇ oxynitride with 38% N, 6 of the 75 B atoms have only two neighbours. The learned potential's fast quench often leaves such atoms, so boron's coordination here, and the properties that depend on it, needn't be a real glass's.", "remarks": ["HSE06's highest filled and lowest empty levels at Γ, which may be a defect's, lie 4.10, 4.86, 4.56, 3.93 eV apart in the cells. It puts the six levels on each side of the gap 0.98 eV further apart, on average, than r²SCAN+U does.", "Tauc's line is fitted to the cells' mean r²SCAN+U spectrum of independent electrons, raised by that much, where α is 30,000 to 200,000 cm⁻¹. α first reaches 10,000 cm⁻¹ at 5.10 eV and 100,000 cm⁻¹ at 6.45 eV.", "The cells' own indices are 1.763, 1.747, 1.727, 1.686, and those cells' mean density is 2.845 g/cm³."]}, "run_times": ["melt and quench on the learned potential PET-MAD-S 1.6 (with VASP's single points, to correct its pressure), 6 runs (101 to 103 atoms): 3,533 to 4,102 s each on 4 vCPUs (Intel Xeon).", "r²SCAN+rVV10 relaxation in VASP, 6 runs (101 to 103 atoms): 421 to 599 s each on 16 vCPUs (AMD EPYC).", "r²SCAN response to a field in VASP, 4 runs (101 to 103 atoms): 1,643 to 2,647 s each on 16 vCPUs (AMD EPYC).", "r²SCAN+rVV10 force constants in VASP, 4 runs (101 to 103 atoms): 556 to 1,044 s each on 16 vCPUs (Intel Xeon).", "r²SCAN+rVV10 elastic constants in VASP, 6 runs (101 to 103 atoms): 749 to 1,213 s each on 16 vCPUs (AMD EPYC).", "HSE06 levels in VASP, 4 runs (101 to 103 atoms): 201 to 252 s each on 16 vCPUs (AMD EPYC).", "r²SCAN+U levels in VASP, 4 runs (101 to 103 atoms): 133 to 207 s each on 4 vCPUs (AMD EPYC).", "r²SCAN+U optical spectrum in VASP, 4 runs (101 to 103 atoms): 351 to 795 s each on 16 vCPUs (AMD EPYC, Intel Xeon)."]}